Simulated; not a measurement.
{"subject": "Diffusion of one Mo adatom at a B step (with a triangular microfacet) of Mg(0001)", "series": ["Adatoms at a B step (with a triangular microfacet) of Mg(0001), in which the adatom changes", "Mo adatoms at a B step (with a triangular microfacet) of metals' close-packed faces, in which the substrate's metal changes"], "substrate": "The cell has Mg₁₀₈ and one adatom, in 9.53 × 22.60 Å at 90°, and is 26.6 Å high. It was cut from the hcp crystal (a = 3.177 Å in r²SCAN+rVV10, and r²SCAN+rVV10's c/a of 1.618), with close-packed rows along x, and its lowest 54 atoms are held. The slab is the vicinal (1 0 -1 8) face, whose straight steps have no kinks and lie only four or five rows apart. The clean slab was relaxed in each semilocal method, also from one random shake, which found nothing lower by over 0.02 eV. No other reconstruction was tried, whatever the real face does.", "method": {"r²SCAN+rVV10": "Plane-wave PAW in the DFT code, with a cutoff of 450 eV (the middle of a smooth one), 4 × 2 k-points shifted off Γ, Gaussian smearing of 0.15 eV extrapolated to zero, and a dipole correction. Spin is collinear, with a free moment. Each site and saddle is converged to 0.03 eV/Å on DFT's own forces, and each saddle's DFT curvature along its path is negative or nearly zero, unless a doubt says otherwise. Forces had an SCF tolerance of 1e-6 eV an atom, which is looser than the default. Each energy had the default, and the program's search for lower electronic states.", "PBEsol": "Converged in the same way at its own lattice constant (-0.0%), with a cutoff of 420 eV. r²SCAN+rVV10's points didn't give its barriers, so it had a search of its own, from those paths.", "RPBE": "Converged in the same way at its own lattice constant (+1.7%), with a cutoff of 420 eV. Its points began at r²SCAN+rVV10's, and it had no search of its own for other sites or paths.", "search": "The learned potential PET-MAD-S v1.6.0 and then PET-OMat-S v1.0.0, corrected to this case's 60 r²SCAN+rVV10 points, proposed the structures. From 23 unlike places it found 5 sites and traced 5 paths between sites, and 2 exchanges with one surface atom, of which DFT followed the lowest if it came within about 0.6 eV of the hops. Every energy here is DFT's, but which sites a saddle joins, and the stability of each point in other directions, rest on that corrected potential.", "left_out": "The energies have no zero-point or thermal part, and no spin–orbit coupling. The cell is neutral, and the surface has no defects but those named."}, "known_errors": ["Against 5 measured barriers along steps, r²SCAN+rVV10's median error is 35% (0.27 eV), and against 10 measured Ehrlich–Schwoebel barriers it is 0.15 eV (120% of their mean size), with 0.68 eV the worst. PBEsol's are 39% and 136%, and RPBE's 30% and 98%. Always guessing the median measured value would err by 18% and 0.05 eV (44%), so both miss our marks. It was noticed afterwards that one measured descent probably counts from a trap at the step's brink. Counted so, r²SCAN+rVV10's median error falls to 0.10 eV (85%), which still misses. Real steps have kinks, at which descent can be easier. On flat faces, mostly of metals, r²SCAN+rVV10's barriers have a median error of 26% against 87 measurements, which misses our mark of 20%.", "Against 26 measured adsorption energies of metal atoms, nearly all on metals, r²SCAN+rVV10's median error is 26% (0.53 eV; always guessing the measured median gives 15%), and it binds too strongly in 21. That misses our mark of 10%.", "A harder search from other starts, begun on another potential, was made for 7 random cases of this sort (1 slower one had not ended, and may do worse). It changed none of 27 barriers by over 0.03 eV, and 1 more had a value in only one of the searches. Rearranged structures are only met by chance, and it met one over 0.1 eV below the usual search's lowest in none of those cases.", "In 4 random cases at steps, one more layer with a finer k-mesh and more vacuum changed barriers by a mean of 0.02 eV (4% of their mean size) and at most 0.05 eV, and adsorption energies by a mean of 0.01 eV (1% or less of their mean size) and at most 0.01 eV. It changed one case's Ehrlich–Schwoebel barriers by more, from +0.09 to -0.06 eV by a hop, and from -0.07 to -0.16 by exchange. Wider terraces weren't tried. "], "meanings": "An adsorption energy is from the clean slab and the free atom, and is negative where the atom binds. The terrace's hop runs along the step, between the first and second rows behind the edge's own. A barrier for descending counts from the lowest site at the brink, or from the terrace's if the brink has none. An Ehrlich–Schwoebel barrier is the descent's saddle less that of the terrace's hop. In an exchange the adatom takes the place of an atom of the edge, and pushes it out to the step's foot. Exchange on the terrace and along the foot isn't covered, though on some (100) faces it is the terrace's easier move.", "doubts": ["Some of these results are doubtful; see the notes after them."], "energies_eV": {"barrier for hopping on the terrace": {"r²SCAN+rVV10": 0.028, "RPBE": 0.03}, "barrier for hopping along the step's foot": {"r²SCAN+rVV10": 0.165, "PBEsol": 0.158, "RPBE": 0.184}, "barrier for descending by a hop": {"r²SCAN+rVV10": 0.486, "PBEsol": 0.532, "RPBE": 0.43}, "Ehrlich–Schwoebel barrier, by a hop": {"r²SCAN+rVV10": 0.359, "RPBE": 0.277}, "barrier for descending by exchange": {"r²SCAN+rVV10": 0.022, "PBEsol": 0.011, "RPBE": 0.01}, "Ehrlich–Schwoebel barrier, by exchange": {"r²SCAN+rVV10": -0.105, "RPBE": -0.143}, "energy at the step's foot, from the terrace": {"r²SCAN+rVV10": -0.871, "PBEsol": -1.072, "RPBE": -0.824}, "adsorption energy at the step's foot": {"r²SCAN+rVV10": -2.572, "PBEsol": -3.059, "RPBE": -2.286}, "adsorption energy in the rearranged structure": {"r²SCAN+rVV10": -3.493}}, "not_found": ["PBEsol has no barrier for hopping on the terrace, as it didn't converge on a saddle at the top of the path."], "agreement_between_methods": ["The barrier for hopping along the step's foot spans 0.026 eV among these 3 methods, or 15% of their mean size.", "The adsorption energy at the step's foot spans 0.773 eV among these 3 methods, or 29% of their mean size.", "Of descent by a hop and descent by exchange, descent by exchange is lower in r²SCAN+rVV10, PBEsol and RPBE.", "They agree on the sign of each energy that more than one of them gives."], "rates_per_second": {"about": "At 25, 100, 250 and 400 °C, for crossing one copy of that saddle from the site that its barrier counts from, by transition-state theory with no tunnelling or recrossing. Every method takes r²SCAN+rVV10's prefactors, which treat the adatom alone, on a held slab, as a quantum harmonic oscillator. The prefactors haven't been checked against measurements, and an error of 0.1 eV in a barrier changes a rate 49-fold at 25 °C and 5.6-fold at 400 °C.", "hopping on the terrace": {"prefactor": "9.9e11, 9.9e11, 9.9e11, 9.9e11 (from vibrations of 0.8, 2.0 and 3.1 THz at the site, and 1.7 and 3.0 THz across the saddle)", "note": "The barrier is under 3 kT from 25 °C in r²SCAN+rVV10 and RPBE. The motion is then no longer by separate hops, and the rate is only a scale.", "r²SCAN+rVV10": "3.3e11, 4.1e11, 5.3e11, 6.1e11", "RPBE": "3.1e11, 3.9e11, 5.1e11, 5.9e11", "fastest_over_slowest": "1.1, 1.1, 1, 1"}, "hopping along the step's foot": {"prefactor": "1.5e12, 1.5e12, 1.5e12, 1.5e12 (from vibrations of 1.8, 2.8 and 3.0 THz at the site, and 2.9 and 3.5 THz across the saddle)", "note": "The barrier is under 3 kT from 400 °C in r²SCAN+rVV10 and PBEsol. The motion is then no longer by separate hops, and the rate is only a scale.", "r²SCAN+rVV10": "2.4e9, 8.7e9, 3.8e10, 8.6e10", "PBEsol": "3.1e9, 1.1e10, 4.4e10, 9.7e10", "RPBE": "1.1e9, 4.8e9, 2.5e10, 6.2e10", "fastest_over_slowest": "2.8, 2.2, 1.8, 1.6"}, "descending by a hop": {"prefactor": "1.9e12, 1.8e12, 1.8e12, 1.8e12 (from vibrations of 1.2, 2.3 and 3.1 THz at the site, and 1.8 and 2.7 THz across the saddle)", "r²SCAN+rVV10": "1.1e4, 5.0e5, 3.8e7, 4.2e8", "PBEsol": "1.9e3, 1.2e5, 1.4e7, 1.9e8", "RPBE": "1.0e5, 2.9e6, 1.3e8, 1.1e9", "fastest_over_slowest": "53, 24, 9.6, 5.8"}, "descending by exchange": {"prefactor": "9.9e11, 9.9e11, 9.9e11, 9.9e11 (assumed to be that for hopping on the terrace, so these rates may be tenfold off or more)", "note": "The barrier is under 3 kT from 25 °C in r²SCAN+rVV10, PBEsol and RPBE. The motion is then no longer by separate hops, and the rate is only a scale.", "r²SCAN+rVV10": "4.2e11, 5.0e11, 6.1e11, 6.8e11", "PBEsol": "6.5e11, 7.0e11, 7.8e11, 8.2e11", "RPBE": "6.7e11, 7.3e11, 7.9e11, 8.3e11", "fastest_over_slowest": "1.6, 1.5, 1.3, 1.2"}}, "sites_and_saddles_in_r²SCAN+rVV10": {"terrace site": {"nearest_neighbours_A": "2 Mg at 2.82, 1 Mg at 3.23, 1 Mg at 3.28", "distance_beyond_the_edge's_row_A": -5.4, "height_over_the_edge's_row_A": 2.11, "most_displaced_atom_of_the_slab": "Mg, by 0.22 Å", "adatom's_Hirshfeld_moment_muB": 4.57, "cell's_moment_muB": 4.84, "change_in_the_work_function_eV": -0.14, "atoms_around_the_adatom_A": "Mo 0.00 0.00 0.00; Mg 1.69 0.48 -2.21; Mg -1.69 0.48 -2.21; Mg 0.00 2.97 -1.27; Mg 0.00 -2.15 -2.48; Mg -3.19 3.09 -1.36; Mg 3.19 3.09 -1.36; Mg 3.18 -2.24 -2.60; Mg -3.18 -2.24 -2.60"}, "saddle on the terrace": {"energy_over_the_terrace_site_eV": 0.028, "nearest_neighbours_A": "1 Mg at 2.86, 1 Mg at 2.87, 1 Mg at 2.98", "distance_beyond_the_edge's_row_A": -3.74, "height_over_the_edge's_row_A": 2.15, "most_displaced_atom_of_the_slab": "Mg, by 0.16 Å", "adatom's_Hirshfeld_moment_muB": 4.62, "cell's_moment_muB": 4.83, "change_in_the_work_function_eV": -0.16, "adatom's_rough_share_of_the_motion_along_the_path": 0.78, "atoms_around_the_adatom_A": "Mo 0.00 0.00 0.00; Mg -0.26 -1.20 -2.58; Mg 1.42 1.59 -1.92; Mg -1.81 1.51 -1.82; Mg 2.89 -1.15 -2.31; Mg -0.22 4.11 -1.19; Mg -3.42 -1.16 -2.37"}, "site at the brink": {"energy_over_the_terrace_site_eV": -0.099, "nearest_neighbours_A": "2 Mg at 2.81, 1 Mg at 3.16, 1 Mg at 3.20", "distance_beyond_the_edge's_row_A": -1.29, "height_over_the_edge's_row_A": 2.01, "most_displaced_atom_of_the_slab": "Mg, by 0.35 Å", "adatom's_Hirshfeld_moment_muB": 4.44, "cell's_moment_muB": 4.57, "change_in_the_work_function_eV": -0.15, "atoms_around_the_adatom_A": "Mo 0.00 0.00 0.00; Mg -0.86 -1.02 -2.47; Mg 0.90 2.04 -1.72; Mg -2.22 1.61 -1.57; Mg 2.28 -0.85 -2.08; Mg 0.77 -3.61 -2.83; Mg -4.00 -0.93 -2.19; Mg 0.78 0.59 -4.56; Mg 4.04 1.73 -1.64"}, "saddle of the descent by a hop": {"energy_over_the_terrace_site_eV": 0.387, "nearest_neighbours_A": "2 Mg at 2.90", "distance_beyond_the_edge's_row_A": 1.18, "height_over_the_edge's_row_A": 2.04, "most_displaced_atom_of_the_slab": "Mg, by 0.06 Å", "adatom's_Hirshfeld_moment_muB": 4.96, "cell's_moment_muB": 4.9, "change_in_the_work_function_eV": -0.19, "adatom's_rough_share_of_the_motion_along_the_path": 0.95, "atoms_around_the_adatom_A": "Mo 0.00 0.00 0.00; Mg -1.63 -0.68 -2.30; Mg 1.63 -0.68 -2.30; Mg 0.00 -3.33 -2.80; Mg 0.00 0.86 -4.48; Mg 4.77 -0.68 -2.26"}, "saddle of the descent by exchange": {"energy_over_the_terrace_site_eV": -0.076, "nearest_neighbours_A": "1 Mg at 2.79, 1 Mg at 2.84, 1 Mg at 3.04, 1 Mg at 3.17", "distance_beyond_the_edge's_row_A": -1.1, "height_over_the_edge's_row_A": 1.82, "most_displaced_atom_of_the_slab": "Mg, by 0.80 Å", "adatom's_Hirshfeld_moment_muB": 4.38, "cell's_moment_muB": 4.58, "change_in_the_work_function_eV": -0.11, "adatom's_rough_share_of_the_motion_along_the_path": 0.32, "atoms_around_the_adatom_A": "Mo 0.00 0.00 0.00; Mg -0.59 2.27 -1.51; Mg 1.17 -1.28 -2.25; Mg -2.01 -1.11 -2.00; Mg 2.45 1.40 -1.45; Mg -3.65 1.49 -1.48"}, "site at the step's foot": {"energy_over_the_terrace_site_eV": -0.871, "nearest_neighbours_A": "1 Mg at 2.84, 1 Mg at 2.96, 1 Mg at 2.97, 1 Mg at 2.99, 1 Mg at 3.00", "distance_beyond_the_edge's_row_A": 2.56, "height_over_the_edge's_row_A": -0.3, "most_displaced_atom_of_the_slab": "Mg, by 0.15 Å", "adatom's_Hirshfeld_moment_muB": 4.16, "cell's_moment_muB": 4.44, "change_in_the_work_function_eV": -0.01, "atoms_around_the_adatom_A": "Mo 0.00 0.00 0.00; Mg 0.02 -1.07 -2.63; Mg -1.56 1.64 -1.90; Mg 1.61 1.63 -1.89; Mg -1.53 -2.56 -0.22; Mg 1.57 -2.55 -0.23; Mg -3.13 -1.01 -2.43; Mg 3.18 -1.01 -2.43"}, "saddle along the step's foot": {"energy_over_the_terrace_site_eV": -0.706, "nearest_neighbours_A": "1 Mg at 2.77, 1 Mg at 2.78, 2 Mg at 2.98", "distance_beyond_the_edge's_row_A": 2.45, "height_over_the_edge's_row_A": -0.42, "most_displaced_atom_of_the_slab": "Mg, by 0.38 Å", "adatom's_Hirshfeld_moment_muB": 4.07, "cell's_moment_muB": 4.29, "change_in_the_work_function_eV": -0.02, "adatom's_rough_share_of_the_motion_along_the_path": 0.74, "atoms_around_the_adatom_A": "Mo 0.00 0.00 0.00; Mg 0.00 1.89 -2.03; Mg 0.00 -2.78 -0.05; Mg 1.54 -0.95 -2.37; Mg -1.54 -0.95 -2.37; Mg 3.09 1.59 -1.53; Mg -3.09 1.59 -1.53; Mg 3.07 -2.33 -0.10; Mg -3.07 -2.33 -0.10"}, "rearranged structure": {"energy_over_the_terrace_site_eV": -1.792, "nearest_neighbours_A": "1 Mg at 2.56, 1 Mg at 2.85, 2 Mg at 2.86, 2 Mg at 2.90, 2 Mg at 2.99", "distance_beyond_the_edge's_row_A": -2.74, "height_over_the_edge's_row_A": -0.38, "most_displaced_atom_of_the_slab": "Mg, by 2.12 Å, with its neighbours 1 Mo at 2.56 Å", "adatom's_Hirshfeld_moment_muB": 1.65, "cell's_moment_muB": 1.94, "change_in_the_work_function_eV": -0.28, "atoms_around_the_adatom_A": "Mo 0.00 0.00 0.00; Mg 0.00 -0.65 2.47; Mg 0.00 -1.26 -2.56; Mg 1.59 1.39 -1.94; Mg -1.59 1.39 -1.94; Mg -1.53 2.28 0.94; Mg 1.53 2.28 0.94; Mg 1.49 -2.59 -0.13; Mg -1.49 -2.59 -0.13; Mg 3.07 -0.13 0.44; Mg -3.07 -0.13 0.44"}}, "clean_surface": {"work_function_eV": {"r²SCAN+rVV10": 3.8, "PBEsol": 3.73, "RPBE": 3.61}}, "free_atom": {"moment_muB": {"r²SCAN+rVV10": 6.0, "PBEsol": 6.0, "RPBE": 6.0}}, "notes_on_the_results": {"doubts": ["The search met a structure in which the atom has gone beneath the surface, or displaced or reacted with its atoms, and which is 0.92 eV lower in r²SCAN+rVV10 and 1.70 eV lower in PBEsol. So any barriers are those of a metastable adatom, and the barrier to that structure, which wasn't calculated, may be lower.", "The methods give the adatom unlike spins at its lowest site, with 4.2 μB in r²SCAN+rVV10, 3.1 μB in PBEsol and 3.8 μB in RPBE."]}, "run_times": ["r²SCAN+rVV10 relaxation of a bulk metal in the DFT code (2 atoms): 15 s on 8 vCPUs (AMD EPYC).", "r²SCAN+rVV10 relaxation of a clean slab (108 atoms): 522 s on 16 vCPUs (AMD EPYC).", "search for sites and paths on the learned potential PET-MAD-S v1.6.0 (109 atoms): 804 s on 8 vCPUs (AMD EPYC).", "r²SCAN+rVV10 single points that steer the search in the DFT code, 15 runs (109 atoms): 13 to 35 s each on one H100.", "search for sites and paths on the learned potential PET-OMat-S v1.0.0, corrected to the DFT points so far, 11 runs (109 atoms): 129 to 477 s each on 8 vCPUs (AMD EPYC, Intel Xeon).", "r²SCAN+rVV10 points that settle a minimum, and its search for lower states, in the DFT code, 6 runs (109 atoms): 38 to 61 s each on one H100.", "r²SCAN+rVV10 points that settle a saddle, and its search for lower states, in the DFT code, 6 runs (109 atoms): 46 to 174 s each on one H100.", "r²SCAN+rVV10 single point of a clean slab, with the search for lower states, in the DFT code (108 atoms): 567 s on 16 vCPUs (Intel Xeon).", "r²SCAN+rVV10 states of a free atom in the DFT code (1 atoms): 25 s on 8 vCPUs (AMD EPYC).", "r²SCAN+rVV10 single points for the adatom's vibrations in the DFT code, 6 runs (109 atoms): 41 to 57 s each on one H100.", "PBEsol relaxation of a bulk metal in the DFT code (2 atoms): 7 s on 8 vCPUs (AMD EPYC).", "PBEsol relaxation of a clean slab, 2 runs (108 atoms): 67 to 362 s each on 16 vCPUs (AMD EPYC 9755, Intel Xeon Platinum 8488C).", "PBEsol single point of a clean slab, with the search for lower states, in the DFT code (108 atoms): 469 s on 16 vCPUs (AMD EPYC 9755).", "PBEsol states of a free atom in the DFT code (1 atoms): 10 s on 8 vCPUs (AMD EPYC).", "PBEsol points that settle a saddle, and its search for lower states, in the DFT code, 9 runs (109 atoms): 33 to 90 s each on one H100.", "PBEsol points that settle a minimum, and its search for lower states, in the DFT code, 6 runs (109 atoms): 28 to 59 s each on one H100.", "PBEsol single points that steer the search in the DFT code, 3 runs (109 atoms): 14 to 27 s each on one H100.", "RPBE relaxation of a bulk metal in the DFT code (2 atoms): 7 s on 8 vCPUs (AMD EPYC).", "RPBE relaxation of a clean slab, 2 runs (108 atoms): 47 to 486 s each on 16 vCPUs (AMD EPYC 9755, Intel Xeon Platinum 8488C).", "RPBE single point of a clean slab, with the search for lower states, in the DFT code (108 atoms): 495 s on 16 vCPUs (AMD EPYC 9755).", "RPBE states of a free atom in the DFT code (1 atoms): 9 s on 8 vCPUs (AMD EPYC).", "RPBE points that settle a saddle, and its search for lower states, in the DFT code, 5 runs (109 atoms): 37 to 51 s each on one H100.", "RPBE points that settle a minimum, and its search for lower states, in the DFT code, 3 runs (109 atoms): 31 to 46 s each on one H100."]}